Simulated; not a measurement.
{"material": "amorphous SiO₂/largely crystalline HfO₂ with an oxide layer of 50% La and 50% Na", "family": "dipole layers between amorphous silica and largely crystalline hafnia", "design": {"dopant": "Na", "codopant": "La", "share": 50}, "added_cations_1e14_per_cm2": {"La": 3.63, "Na": 3.63}, "method": "Learned potentials made this structure. NEP89 quenched the two films, and PET-MAD relaxed them, and then, with every mass set to 25 u, melted the middle of the stack at 5000 K, held it at 3200 K for 4.5 ps, cooled it to 1400 K in 9 ps and then to 100 K, and relaxed it. r²SCAN at 500 eV (PAW, Γ point, dipole correction) then relaxed it for up to 12 steps, towards 0.12 eV/Å. Atoms tagged 0 stayed where the potentials put them, and those tagged 2 moved as one body. The undoped stacks' and crystalline oxides' values were calculated beforehand in the DFT code, with the same PAW files. A threshold shift is the vacuum step of a blank, which is the same stack with a layer of HfO₂, less this stack's.", "check_against_measurements": "This method missed its check: for six elements, differences between mean shifts were 0.32 V off, where 0.25 was allowed and predicting no change gives 0.44. That supports a large change's direction, and not its size. The other quantities are unchecked. No measured shift was compared for Na.", "limits": "There is no silicon channel, gate metal or fixed charge, and the layer was put at the interface by hand. The potentials have no explicit long-range electrostatics. PET-MAD's energies favour large dipoles more than r²SCAN's do, so it probably exaggerates differences between layers. The slab's free faces can set its gap. The melt's height is fixed by an assumed volume for each oxide, which the added thickness mostly repeats.", "note": "This is one small glass. Its step scatters from glass to glass by 0.6 to 1.2 V, depending on the layer, so only the mean of many is a prediction. A state's shares are as the DFT code divides it among the atoms, and another division would give other shares.", "zero_of_the_shifts": "The blank only adds HfO₂ to HfO₂, which should shift nothing, yet its vacuum step lies 0.26 ± 0.05 V from that of the stack with no layer, for an unknown cause. So the zero of these shifts is unsure by about that much, and those from the blank were mostly more negative than the measured ones.", "threshold_shift_of_all_cells_V": {"mean": -1.167, "standard_error": 0.083, "cells": 125, "mean_from_the_stack_with_no_layer": -0.897}, "r2SCAN": {"vacuum_step_hafnia_less_silica_eV": -0.443, "slab_gap_eV": 4.22, "highest_filled_state_shares": {"Si": 0.0, "O": 0.95, "Hf": 0.04, "Na": 0.0, "La": 0.0}, "lowest_empty_state_shares": {"Si": 0.09, "O": 0.47, "Hf": 0.08, "Na": 0.12, "La": 0.24}, "threshold_shift_V": -1.532, "largest_force_left_eV_per_angstrom": 0.098, "dopants": {"La": {"effective_coordination_number": 5.87, "oxygen_bond_angstrom": 2.473, "share_of_its_oxygens_on_Si": 0.35, "share_of_its_oxygens_on_Hf": 0.7}, "Na": {"effective_coordination_number": 4.27, "oxygen_bond_angstrom": 2.382, "share_of_its_oxygens_on_Si": 0.88, "share_of_its_oxygens_on_Hf": 0.18}}, "Si_O_Si_bridges": 44, "oxygens_on_one_Si": 9, "O_O_bonds": 0}, "structure_from_the_learned_potentials": {"cell_angstrom": [10.5, 10.5, 29.0], "elements": "Si Si O O O Si O Si Si O O Si O O Si O O O O O O Si O O Si Si Si Si O O O Si O O O O Si O Si O O O O O Si O O O Si O O Si O Si O O Si O O O Si O Si O O O O O Si O Si O O O O Hf O Hf O Hf O O Hf O Hf Hf O O Hf O O O Hf O Hf O Hf O O O Hf O Hf O Hf Hf O Hf O O O O O O O O O O O O Hf O O O O Hf Hf O O Hf O O O Hf Hf Hf O Hf O O Hf O O O Na O O O O Na La O O La La Na O Na La O", "tags": "0110110001000111101101101011110110011101111111001001001110100000110001002121111122221222211212122111112211122121112121212212121212222122211122111111111111111111", "positions_angstrom": [[5.265, 9.789, 6.464], [7.562, 5.778, 9.556], [1.522, 5.966, 14.762], [4.364, 3.748, 6.869], [8.628, 5.085, 10.598], [2.832, 4.99, 14.813], [2.082, 4.79, 7.52], [4.171, 7.804, 8.478], [0.012, 1.104, 7.191], [8.026, 8.136, 12.298], [4.382, 6.175, 8.197], [0.307, 8.926, 6.2], [2.952, 1.602, 7.674], [10.076, 1.967, 13.44], [9.291, 8.883, 11.549], [9.45, 3.217, 15.749], [6.876, 5.622, 12.537], [5.263, 8.869, 7.842], [9.719, 2.553, 10.858], [9.201, 0.034, 11.695], [6.665, 4.502, 8.99], [3.954, 8.348, 11.579], [1.799, 2.932, 9.424], [0.81, 10.486, 6.303], [10.104, 1.379, 11.902], [8.231, 9.89, 6.436], [4.984, 7.338, 15.011], [6.588, 7.286, 12.135], [3.018, 4.268, 13.276], [3.524, 1.484, 17.432], [0.596, 0.721, 8.689], [6.843, 4.022, 12.6], [2.527, 3.76, 15.828], [3.448, 6.298, 5.828], [4.139, 8.991, 5.538], [0.083, 8.331, 12.305], [2.743, 0.67, 11.652], [6.793, 3.144, 11.192], [2.056, 1.378, 9.007], [3.224, 9.734, 12.185], [9.315, 8.375, 10.006], [3.849, 8.568, 15.073], [6.683, 6.815, 10.435], [5.473, 3.486, 13.331], [10.005, 4.176, 10.577], [3.546, 1.87, 12.394], [1.498, 8.148, 5.409], [10.365, 4.466, 8.996], [8.835, 2.467, 14.446], [6.758, 9.815, 5.778], [2.825, 8.132, 7.619], [5.794, 3.478, 9.933], [8.307, 6.558, 8.289], [2.994, 7.885, 6.012], [3.725, 8.064, 9.992], [2.985, 0.618, 10.062], [4.117, 3.403, 12.452], [8.932, 0.849, 6.828], [3.214, 7.218, 12.414], [9.318, 9.075, 5.51], [3.603, 5.219, 7.089], [0.397, 2.699, 7.081], [4.455, 2.186, 7.476], [5.073, 0.924, 6.639], [4.434, 3.921, 10.889], [0.484, 4.772, 11.646], [5.297, 2.321, 8.875], [10.45, 8.149, 7.618], [1.056, 3.74, 8.189], [5.535, 8.558, 11.724], [9.045, 8.014, 8.447], [8.076, 9.159, 7.87], [2.278, 5.432, 23.532], [5.915, 7.625, 16.293], [9.273, 5.432, 23.528], [9.322, 8.122, 18.449], [0.598, 6.958, 17.921], [4.152, 5.467, 19.439], [0.492, 9.496, 18.032], [7.542, 0.343, 19.354], [9.267, 2.622, 23.588], [2.272, 0.181, 23.538], [0.524, 1.473, 23.166], [0.528, 0.22, 21.582], [9.277, 2.886, 18.105], [9.28, 9.311, 22.068], [9.278, 0.183, 23.54], [0.524, 2.946, 21.779], [4.026, 6.722, 23.164], [9.324, 4.229, 19.862], [7.592, 4.016, 17.877], [5.775, 7.872, 23.591], [7.595, 5.425, 19.372], [5.771, 0.181, 23.524], [2.236, 8.111, 18.508], [7.533, 0.214, 21.582], [2.276, 4.059, 22.06], [9.317, 6.803, 19.92], [2.241, 4.284, 19.795], [2.279, 1.646, 19.593], [3.609, 10.467, 15.986], [3.861, 7.006, 18.047], [9.271, 4.057, 22.062], [7.511, 5.468, 21.582], [0.53, 5.578, 19.525], [3.997, 0.492, 19.408], [9.299, 1.578, 19.698], [5.768, 4.061, 22.064], [2.278, 2.624, 23.589], [7.988, 1.344, 17.592], [2.276, 7.874, 23.59], [5.674, 9.551, 19.869], [2.299, 9.583, 19.918], [5.827, 4.358, 19.989], [7.53, 8.192, 21.779], [4.066, 4.074, 17.999], [5.771, 5.43, 23.542], [9.274, 9.571, 19.947], [4.013, 0.212, 21.577], [10.132, 8.234, 15.568], [5.776, 9.303, 22.061], [5.768, 2.622, 23.589], [2.196, 6.805, 19.934], [4.027, 8.188, 21.771], [5.75, 1.446, 19.084], [4.02, 1.472, 23.158], [2.271, 3.099, 17.966], [4.022, 2.936, 21.763], [5.993, 6.729, 19.356], [7.525, 6.721, 23.166], [0.528, 8.192, 21.769], [0.53, 5.469, 21.577], [7.518, 2.942, 21.769], [0.542, 0.503, 19.474], [0.528, 6.725, 23.16], [2.277, 9.31, 22.062], [4.03, 5.465, 21.58], [5.66, 8.226, 18.15], [5.995, 7.466, 13.766], [8.367, 6.524, 17.617], [7.521, 1.475, 23.16], [9.28, 7.872, 23.592], [0.503, 1.682, 17.684], [7.563, 9.194, 18.056], [1.692, 2.333, 14.209], [4.172, 5.898, 15.072], [3.922, 9.516, 17.845], [0.453, 4.313, 17.837], [8.121, 1.087, 14.792], [9.491, 6.209, 12.452], [5.813, 2.565, 17.018], [8.075, 3.608, 13.55], [5.144, 0.875, 15.359], [9.974, 5.81, 16.086], [1.644, 8.24, 13.944], [6.548, 10.097, 13.941], [1.172, 0.919, 11.865], [2.432, 5.59, 11.082], [10.019, 10.484, 15.967], [1.803, 0.082, 15.104]]}, "structure_after_r2SCAN": {"cell_angstrom": [10.5, 10.5, 29.0], "elements": "Si Si O O O Si O Si Si O O Si O O Si O O O O O O Si O O Si Si Si Si O O O Si O O O O Si O Si O O O O O Si O O O Si O O Si O Si O O Si O O O Si O Si O O O O O Si O Si O O O O Hf O Hf O Hf O O Hf O Hf Hf O O Hf O O O Hf O Hf O Hf O O O Hf O Hf O Hf Hf O Hf O O O O O O O O O O O O Hf O O O O Hf Hf O O Hf O O O Hf Hf Hf O Hf O O Hf O O O Na O O O O Na La O O La La Na O Na La O", "tags": "0110110001000111101101101011110110011101111111001001001110100000110001002121111122221222211212122111112211122121112121212212121212222122211122111111111111111111", "positions_angstrom": [[5.265, 9.789, 6.464], [7.577, 5.758, 9.541], [1.724, 5.716, 14.757], [4.364, 3.748, 6.869], [8.645, 5.078, 10.57], [3.0, 4.707, 14.777], [2.082, 4.79, 7.52], [4.171, 7.804, 8.478], [0.012, 1.104, 7.191], [8.014, 8.105, 12.273], [4.382, 6.175, 8.197], [0.307, 8.926, 6.2], [2.952, 1.602, 7.674], [10.126, 1.798, 13.338], [9.3, 8.834, 11.534], [9.671, 2.889, 15.656], [6.986, 5.516, 12.514], [5.263, 8.869, 7.842], [9.739, 2.524, 10.796], [9.212, -0.014, 11.566], [6.665, 4.502, 8.99], [3.974, 8.257, 11.561], [1.811, 2.934, 9.424], [0.81, 10.486, 6.303], [10.143, 1.306, 11.783], [8.231, 9.89, 6.436], [5.083, 7.04, 14.973], [6.595, 7.209, 12.097], [3.079, 4.062, 13.213], [3.828, 1.089, 17.342], [0.596, 0.721, 8.689], [6.928, 3.918, 12.589], [2.71, 3.444, 15.749], [3.448, 6.298, 5.828], [4.139, 8.991, 5.538], [0.067, 8.308, 12.342], [2.781, 0.554, 11.581], [6.879, 3.077, 11.15], [2.056, 1.378, 9.007], [3.183, 9.609, 12.144], [9.339, 8.308, 10.003], [3.87, 8.163, 15.131], [6.666, 6.759, 10.429], [5.565, 3.329, 13.291], [10.006, 4.158, 10.574], [3.651, 1.698, 12.33], [1.498, 8.148, 5.409], [10.365, 4.466, 8.996], [8.92, 2.26, 14.367], [6.758, 9.815, 5.778], [2.825, 8.132, 7.619], [5.845, 3.442, 9.93], [8.307, 6.558, 8.289], [2.994, 7.885, 6.012], [3.723, 8.062, 9.974], [3.022, 0.565, 9.992], [4.208, 3.229, 12.419], [8.932, 0.849, 6.828], [3.275, 7.075, 12.356], [9.318, 9.075, 5.51], [3.603, 5.219, 7.089], [0.397, 2.699, 7.081], [4.455, 2.186, 7.476], [5.073, 0.924, 6.639], [4.497, 3.832, 10.891], [0.446, 4.74, 11.687], [5.297, 2.321, 8.875], [10.45, 8.149, 7.618], [1.056, 3.74, 8.189], [5.549, 8.516, 11.7], [9.045, 8.014, 8.447], [8.076, 9.159, 7.87], [2.625, 4.946, 23.4], [6.137, 7.302, 16.151], [9.62, 4.946, 23.397], [9.666, 7.678, 18.274], [0.936, 6.517, 17.779], [4.498, 5.016, 19.305], [0.837, 9.075, 17.894], [7.889, -0.138, 19.251], [9.614, 2.136, 23.456], [2.619, -0.305, 23.406], [0.872, 0.987, 23.034], [0.875, -0.266, 21.451], [9.61, 2.456, 18.07], [9.627, 8.825, 21.937], [9.625, -0.303, 23.408], [0.871, 2.46, 21.648], [4.372, 6.235, 23.032], [9.652, 3.775, 19.758], [7.897, 3.522, 17.791], [6.122, 7.385, 23.46], [7.911, 4.97, 19.253], [6.118, -0.305, 23.393], [2.573, 7.666, 18.37], [7.88, -0.272, 21.45], [2.623, 3.573, 21.929], [9.667, 6.356, 19.759], [2.584, 3.834, 19.663], [2.603, 1.195, 19.493], [3.741, 10.111, 15.916], [4.212, 6.578, 17.947], [9.618, 3.571, 21.931], [7.858, 4.982, 21.45], [0.859, 5.159, 19.405], [4.32, 0.047, 19.306], [9.625, 1.118, 19.624], [6.115, 3.575, 21.933], [2.625, 2.138, 23.457], [8.398, 0.841, 17.47], [2.622, 7.388, 23.458], [6.026, 9.091, 19.755], [2.642, 9.124, 19.791], [6.152, 3.898, 19.856], [7.877, 7.706, 21.648], [4.395, 3.644, 17.844], [6.118, 4.943, 23.411], [9.622, 9.095, 19.8], [4.36, -0.274, 21.445], [10.224, 7.901, 15.598], [6.123, 8.817, 21.929], [6.115, 2.136, 23.457], [2.528, 6.357, 19.795], [4.374, 7.702, 21.64], [6.102, 0.958, 18.923], [4.367, 0.986, 23.026], [2.586, 2.695, 17.874], [4.37, 2.45, 21.632], [6.333, 6.278, 19.223], [7.872, 6.235, 23.034], [0.875, 7.706, 21.638], [0.877, 4.983, 21.445], [7.865, 2.456, 21.638], [0.882, 0.044, 19.354], [0.875, 6.239, 23.028], [2.624, 8.824, 21.931], [4.377, 4.979, 21.448], [5.983, 7.802, 18.047], [5.961, 7.308, 13.659], [8.64, 6.063, 17.513], [7.868, 0.989, 23.028], [9.628, 7.385, 23.46], [0.806, 1.266, 17.582], [7.898, 8.752, 17.915], [1.746, 2.026, 14.232], [4.377, 5.552, 15.009], [4.248, 9.11, 17.74], [0.738, 3.876, 17.748], [8.117, 0.933, 14.706], [9.428, 6.171, 12.497], [6.149, 2.071, 16.873], [8.152, 3.47, 13.552], [5.264, 0.435, 15.185], [10.202, 5.34, 15.99], [1.696, 8.003, 13.936], [6.619, 9.93, 13.668], [1.215, 0.876, 11.728], [2.476, 5.364, 11.18], [10.053, 10.158, 15.946], [1.915, -0.249, 15.034]]}, "run_times": ["melt and quench of 2 cells with the learned potential PET-MAD, 64 runs (160 atoms): 2,275 to 6,032 s each on 4 vCPUs (AMD EPYC, Intel Xeon).", "r²SCAN relaxation, 125 runs (160 atoms): 146 to 963 s each on 16 vCPUs (AMD EPYC, Intel Xeon).", "HSE06 single point, 4 runs (160 atoms): 442 to 851 s each on 16 vCPUs (AMD EPYC, Intel Xeon)."]}